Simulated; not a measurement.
{"formula": "LuPd2Ge", "space_group": "Pnma", "property": "orbital make-up of the electronic states", "method": {"name": "r²SCAN, with Löwdin's projections of the states", "program": "our DFT code", "known_error": "In our tests on 61 crystals, our DFT code and VASP agreed within 0.05 eV on a centre and 1 point on a share nine times in ten, but another choice of orbitals often changes a share by 10 to 60% of itself, and typically moves a centre by 0.1 eV, or by 0.3 for an early metal's d and 0.7 for a metal's p."}, "notes": ["Our DFT code projects the states on free atoms' orbitals, made orthogonal by Löwdin's method, and our own script averages over energy, so counts and shares are approximate.", "A shell's centre is the mean energy of the middle 80% of its filled states, over all its element's atoms, and its marks are the means around their 10% and 90% points. Its count includes its share of the bonds, so a formally empty shell has one too.", "Energies are from the Fermi level, and states are counted down to −12 eV, or −17 for Lu 5d, Ge 4s and Ge 4p. A shell may have gaps between its marks, so its centre is a mean and needn't be a level. Weight in a distant band can pull a mark far out, and the centre too.", "Densities of states are of both spins, and are converged to about 5%, except beside narrow peaks and in dips. Those at the Fermi level are averaged over about 0.1 eV, so beside a steep edge they take in its tail.", "The rest of the states lies in shells that aren't named, such as most elements' outer s, or in no orbital, as between the atoms. Most metals' empty p shells aren't projected on, so their neighbours' counts and shares take in part of that weight.", "The d shell of Lu is wide enough to take in part of the neighbours' states, so its weight in the filled states and at the Fermi level can be too high.", "r²SCAN puts Lu's filled 4f levels too high, so their centre is too shallow.", "These states are calculated without spin–orbit coupling, which would split Lu 4f."], "values": {"filled_shells": {"Lu 5d": {"electrons_per_atom": 2.0, "centre_eV": -3.01, "lower_mark_eV": -7.5, "upper_mark_eV": -0.5}, "Lu 4f": {"electrons_per_atom": 14.0, "centre_eV": -5.3, "lower_mark_eV": -5.4, "upper_mark_eV": -5.2}, "Pd 4d": {"electrons_per_atom": 9.3, "centre_eV": -3.61, "lower_mark_eV": -5.3, "upper_mark_eV": -2.1}, "Ge 4s": {"electrons_per_atom": 1.3, "centre_eV": -9.57, "lower_mark_eV": -10.6, "upper_mark_eV": -3.7}, "Ge 4p": {"electrons_per_atom": 3.0, "centre_eV": -3.72, "lower_mark_eV": -6.0, "upper_mark_eV": -0.8}}, "states_at_the_fermi_level_per_eV_per_atom": 0.28, "mean_states_per_eV_per_atom_in_ranges_from_the_fermi_level": {"−1.5 to 0 eV": 0.43, "−0.3 to 0 eV": 0.28, "0 to 0.3 eV": 0.39, "0 to 1.5 eV": 0.42}, "shares_at_the_fermi_level_percent": {"Lu 5d": 30, "Ge 4p": 27, "Pd 4d": 25, "Ge 4s": 1, "the rest": 16}, "states_at_the_fermi_level_per_eV_per_atom_of_its_element": {"Lu 5d": 0.33, "Lu 4f": 0.001, "Pd 4d": 0.14, "Ge 4s": 0.016, "Ge 4p": 0.31}}, "structure": {"cell": {"a": 7.202, "b": 7.093, "c": 5.512}, "sites": [["Lu", "4c", 0.0262, 0.25, 0.1444], ["Pd", "8d", 0.1849, 0.0512, 0.5854], ["Ge", "4c", 0.3806, 0.25, 0.8582]], "relaxed_in": "r²SCAN", "starting_structure": "a calculated one from the Materials Project"}, "ground_state": {"method": "r²SCAN", "program": "our DFT code", "energy_above_hull_meV_per_atom": 0, "magnetic_order": "none"}, "notes_on_the_results": {"notes": ["Within 1.5 eV of the Fermi level the density of states, per eV and atom and averaged over about 0.1 eV, is highest (0.56) at +1.05 eV. Within 1.5 eV of the Fermi level it is lowest (0.26) at −0.05 eV."]}, "run_times": {"this_property": ["Our DFT code, r²SCAN single point with density of states (16 atoms, 175 k-points, 1,080-point k-mesh for the density of states): 74 s on 16 vCPUs (AMD EPYC)."]}}